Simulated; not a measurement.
{"property": "XPS core-level shifts at a defect", "host": "4H-SiC", "formula": "SiC", "space_group": "P6_3mc", "defect": "Sc on a site of Si next to an interstitial F", "symbol": "Sc_Si–F_i(0)", "charge": 0, "series": ["Core-level shifts of F in 4H-SiC", "Core-level shifts of Sc in 4H-SiC", "Core-level shifts of the host's atoms around a guest on a site of Si next to an interstitial F in 4H-SiC"], "method": "Every value is calculated by DFT, and not measured, in the plane-wave PAW program VASP 6.6.1. The cell has 160 sites, on a lattice from r²SCAN in our DFT code, with one mean-value k-point, a cutoff of 410 eV and the PAW files C, F, Sc_sv and Si_GW. The start is the lowest state of this charge in an earlier search of many sites, shapes and spins, in r²SCAN and HSE06. Its relaxation is in the meta-GGA r²SCAN, as a closed shell. That state's bonds, charges and core levels are used to choose at most three atoms, within 5.5 Å of the defect. On that structure, r²SCAN, the screened hybrid HSE06 and the GGA PBEsol give each one's binding energy as the difference of two total energies (ΔSCF), without and with a whole core hole. Its electron leaves the cell, the valence electrons relax, and the atoms and the other core electrons are held. The hole has no spin, and there is no spin–orbit coupling. Such an energy holds a constant of the PAW file, so only its shift is given, from a reference in the same supercell. Our own code aligns each cell with the perfect one by its far atoms' core levels, and takes out the potential of a charged defect's images, as Kumagai and Oba's point charges (Phys. Rev. B 89, 195205) in the crystal's calculated static permittivity. Bader charges are from critic2, with the smooth valence density summed in the whole density's basins, so they can differ from all-electron ones. The warm-ups start from neutral atoms' density, which in a charged cell draws a harmless warning from VASP's mixer (BRMIX).", "definitions": "A positive shift is to a higher binding energy. It's that between two peaks of one sample, with one Fermi level, in the limit of few defects. A defect that moves the Fermi level also moves all the peaks together, which isn't counted. A charged defect's own potential is counted, with no screening by free carriers or by a nearby defect of the other sign. The initial-state part is from the Kohn–Sham core level in the ground state, and the screening part is the rest, which is negative where the electrons screen the hole better than at the reference. The final state is the one that an SCF with a closed shell reached, and there are no satellites, widths or intensities. Few atoms lie beside a dilute defect, so a shift doesn't show that its peak could be seen. A small v is a vacancy.", "lab_check": "This method missed its lab check, whose mark was a mean miss of 25%. On 36 shifts of a host's atom with one or two known bonds changed, r²SCAN's mean miss was 0.63 eV, or 56% of the measured shifts' mean size (59% in HSE06 and 52% in PBEsol). Of the 34 that were measured at 0.3 eV or more, it gave 33 the right sign and 1 almost no shift, but it gave the smaller shift of Si–H in silicon the wrong sign. All are lines of O, C, Si, Ge or As, so no metal's line was checked, and none was measured at a lone defect in a bulk crystal. They are of the same bond at a surface, at an interface or in a film, where its strain, screening and charge differ. Our shift was too large in 13 of the 14 where our defect was charged (mostly O–H), and too small in 15 of the 22 where it was neutral. On 6 shifts between two forms of a guest, mostly in heavily doped or implanted samples, r²SCAN's mean miss was 2.55 eV (89%), with every sign right. Most of that miss is from two shifts in SiO₂ between forms of opposite charge, which it made about 2.5 times too large.", "known_error": "In our tests in r²SCAN, a cell about twice as large moved 35 shifts at 16 charged defects by a mean 0.02 eV (1.5% of their mean size) and at most 0.08, and 12 shifts at 6 neutral ones by a mean 0.04 eV (6%) and at most 0.15, at a deep defect in silicon. A cutoff of 600 eV with harder PAW files for the light elements moved 20 shifts by a mean 0.01 eV (0.7%). Like atoms' core levels in the perfect cells differ by up to 0.04 eV, and mostly by under 0.01, so a shift of under 0.1 eV means little. Searching 61 defects again, with three times the random moves, found a lower state at 7 of their 183 stable charges (4%).", "lines": [{"line": "F 1s", "atom": "F1", "which": "the defect's own F", "neighbours_in_r²SCAN": "1 C at 1.43 Å and 1 Sc at 1.87 Å", "Bader_charge_in_r²SCAN_e": -0.72, "against": "the line of F_C(+1) in the same crystal", "shift_eV": {"r²SCAN": -0.62, "HSE06": -0.54, "PBEsol": -0.49}, "agreement_between_methods": "The three methods agree on the sign. They span 0.13 eV, or 24% of their mean size.", "parts_in_r²SCAN_eV": {"initial_state": -0.6, "screening": -0.02}, "alignment_and_images_included_in_r²SCAN_eV": -0.31, "reference_sites_in_r²SCAN": [{"neighbours": "2 Si at 1.79 to 1.80 Å", "Bader_charge_e": -0.99}]}, {"line": "Sc 2p", "atom": "Sc2", "which": "the defect's own Sc", "neighbours_in_r²SCAN": "1 F at 1.87 Å, 4 C at 2.08 to 2.20 Å and 3 Si at 2.58 to 2.59 Å", "Bader_charge_in_r²SCAN_e": 1.68, "against": "the line of Sc_Si(-1) in the same crystal", "shift_eV": {"r²SCAN": 0.04, "HSE06": 0.07, "PBEsol": 0.03}, "agreement_between_methods": "The three methods agree that it's within 0.1 eV of zero. They span 0.04 eV.", "parts_in_r²SCAN_eV": {"initial_state": -0.02, "screening": 0.06}, "alignment_and_images_included_in_r²SCAN_eV": 0.36, "reference_sites_in_r²SCAN": [{"neighbours": "4 C at 2.11 to 2.14 Å", "Bader_charge_e": 1.7}]}, {"line": "C 1s", "atom": "C3", "which": "the C whose bonds the defect changes most, or one of several such, which is on or near a site of its own, 1.4 Å from the nearest part of the defect", "neighbours_in_r²SCAN": "1 F at 1.43 Å and 3 Si at 1.87 Å", "Bader_charge_in_r²SCAN_e": -1.49, "against": "the line of C on the same kind of site in the perfect crystal", "shift_eV": {"r²SCAN": 2.18, "HSE06": 2.24, "PBEsol": 2.08}, "shift_from_the_mean_line_of_all_its_sites_eV": {"r²SCAN": 2.2, "HSE06": 2.26, "PBEsol": 2.1}, "agreement_between_methods": "The three methods agree on the sign. They span 0.16 eV, or 7% of their mean size.", "parts_in_r²SCAN_eV": {"initial_state": 1.78, "screening": 0.4}, "alignment_and_images_included_in_r²SCAN_eV": 0.02, "reference_sites_in_r²SCAN": [{"share": 0.5, "neighbours": "4 Si at 1.88 to 1.90 Å", "Bader_charge_e": -2.73, "shift_from_the_mean_eV": -0.03}, {"is_this_atom's": true, "share": 0.5, "neighbours": "4 Si at 1.89 Å", "Bader_charge_e": -2.73, "shift_from_the_mean_eV": 0.03}]}], "structure_in_r²SCAN": {"shape": "One F lies 0.95 Å from a 4-fold site of C, with 1 C at 1.43 Å and 1 Sc at 1.87 Å. One Sc lies 0.91 Å from a 4-fold site of Si, with 1 F at 1.87 Å, 4 C at 2.08 to 2.20 Å and 3 Si at 2.58 to 2.59 Å. Those two atoms are 1.87 Å apart. The site of C that holds C and F is of kind 2 of 2, which has 4 Si at 1.89 Å in the perfect crystal. The site of Si that holds F and Sc is of kind 1 of 2, which has 4 C at 1.88 to 1.89 Å in the perfect crystal.", "largest_force_eV_per_Å": 0.02, "triplet_above_the_closed_shell_at_this_structure_and_k_point_eV": 2.59, "nearest_and_most_shifted_atoms": {"columns": "atom, x, y and z (Å from the defect's middle), Bader charge (e), and initial-state shift (eV; C 1s, F 1s, Sc 2p and Si 2p) from its own site in the perfect crystal, or for one of the defect's own atoms from its reference", "rows": ["F1 0.080 0.011 0.932 -0.72 -0.60", "Sc2 -0.080 -0.011 -0.931 +1.68 -0.02", "C3 -0.079 -0.012 2.353 -1.49 +1.78", "C4 -1.881 1.018 -0.789 -2.61 -1.01", "C5 -0.090 -2.092 -0.798 -2.61 -1.05", "C6 1.738 1.040 -0.813 -2.61 -1.12", "C7 -0.086 -0.011 -3.133 -2.60 +0.80", "Si8 1.524 -0.939 2.648 +2.74 +0.04", "Si9 -0.086 1.841 2.630 +2.74 +0.02", "Si10 -1.773 0.957 -2.623 +2.69 -0.08", "Si11 -0.087 -1.960 -2.626 +2.69 -0.10", "Si12 1.611 0.967 -2.627 +2.69 -0.14", "Si13 -1.687 -0.936 2.598 +2.74 +0.02", "C14 2.976 -0.010 1.877 -2.71 +0.17", "Si15 3.021 0.009 -0.039 +2.75 -0.17", "C16 1.447 2.635 1.869 -2.71 +0.16", "Si17 -0.084 -0.009 -5.051 +2.73 +0.25", "C18 1.482 -4.476 -0.638 -2.73 -0.20", "C19 -1.647 -4.496 -0.633 -2.73 -0.20"]}, "references": {"F_C(+1)": "One F lies 0.86 Å from a 4-fold site of C, with 2 Si at 1.79 to 1.80 Å. The site of C that holds F is of kind 2 of 2, which has 4 Si at 1.89 Å in the perfect crystal.", "Sc_Si(-1)": "One Sc lies on a 4-fold site of Si, with 4 C at 2.11 to 2.14 Å. The site of Si that holds Sc is of kind 1 of 2, which has 4 C at 1.88 to 1.89 Å in the perfect crystal."}, "primitive_cell_Å": ["3.0779 0.0000 0.0000", "-1.5390 2.6655 0.0000", "0.0000 0.0000 10.0772"], "supercell_matrix": [[0, 4, 0], [2, -1, -1], [-5, -2, 0]], "nearest_image_Å": 12.3}, "run_times": ["r²SCAN relaxation in VASP, with core levels and a triplet's single point, 3 runs (160 to 161 atoms): 446 to 634 s each on 16 vCPUs (AMD EPYC, Intel Xeon).", "r²SCAN relaxation of the perfect cell in VASP, with core levels and Bader charges (160 atoms): 369 s on 16 vCPUs (AMD EPYC).", "r²SCAN single point in VASP, and its Bader charges in critic2, 4 runs (160 to 161 atoms): 177 to 228 s each on 16 vCPUs (AMD EPYC, Intel Xeon).", "r²SCAN single points without a core hole and with each, in VASP, from a semilocal warm-up, 4 runs (160 to 161 atoms): 423 to 1,034 s each on 16 vCPUs (AMD EPYC).", "HSE06 single point without a core hole, in VASP, from a semilocal warm-up, 4 runs (160 to 161 atoms): 336 to 651 s each on 16 vCPUs (AMD EPYC, Intel Xeon).", "HSE06 single point with a core hole, in VASP, from a semilocal warm-up, 7 runs (160 to 161 atoms): 544 to 755 s each on 16 vCPUs (AMD EPYC, Intel Xeon).", "PBEsol single points without a core hole and with each, in VASP, from a semilocal warm-up, 4 runs (160 to 161 atoms): 192 to 528 s each on 16 vCPUs (AMD EPYC).", "PBEsol single point without a core hole, in VASP, from a semilocal warm-up (160 atoms): 72 s on 16 vCPUs (AMD EPYC)."]}